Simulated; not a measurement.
{"formula": "Be2Am2SiO7", "space_group": "P-42_1m", "property": "orbital make-up of the electronic states", "method": {"name": "r²SCAN, with Löwdin's projections of the states", "program": "our DFT code", "known_error": "In our tests on 61 crystals, our DFT code and VASP agreed within 0.05 eV on a centre and 1 point on a share nine times in ten, but another choice of orbitals often changes a share by 10 to 60% of itself, and typically moves a centre by 0.1 eV, or by 0.3 for an early metal's d and 0.7 for a metal's p."}, "notes": ["Our DFT code projects the states on free atoms' orbitals, made orthogonal by Löwdin's method, and our own script averages over energy, so counts and shares are approximate.", "A shell's centre is the mean energy of the middle 80% of its filled states, over all its element's atoms, and its marks are the means around their 10% and 90% points. Its count includes its share of the bonds, so a formally empty shell has one too.", "What a shell has below the lowest energy that is counted, as in the 2s bands of N, O and F, is left out, so its count can be short.", "Energies are from the valence-band top, and states are counted down to −12 eV. A shell may have gaps between its marks, so its centre is a mean and needn't be a level. Weight in a distant band can pull a mark far out, and the centre too.", "In reality the 5f states of Am are much changed by spin–orbit coupling and by correlation, which are left out, so their figures are only a rough guide.", "The shares of the highest filled and the lowest empty state are means over any states that are degenerate with them. Those within 0.3 eV can differ, since a flatter band nearby can outweigh that state.", "The rest of the states lies in shells that aren't named, such as most elements' outer s, or in no orbital, as between the atoms. Most metals' empty p shells aren't projected on, so their neighbours' counts and shares take in part of that weight.", "The d shell of Am is wide enough to take in part of the neighbours' states, so its weight in the filled states can be too high.", "The remaining notes are on the crystal's structure and ground state.", "Nearly all the compounds of Am from which the hull is built are copies of like elements' compounds, so a missing competing phase is likelier than usual.", "A partly filled 5f shell has several states in r²SCAN, and a calculation can end in one that is up to 0.1 eV per atom above the lowest, with another gap and another ranking of the magnetic orders. In our tests against measurement, r²SCAN bound trivalent americium too weakly, by about 0.8 eV for each Am atom, and tetravalent by 0.4. So it can make americium divalent where it really isn't.", "The ground state's moments on americium are the spins alone, without the orbital moments that spin–orbit coupling brings. In trivalent americium, the usual kind, the orbital moment cancels the spin, so americium may really have no moment.", "r²SCAN puts the filled 5f levels of americium too high and the empty ones too low, so the real gap may be much wider than r²SCAN's, as it was by 1.5 to 2 eV in our tests of three dioxides.", "The ground state's band edges weren't searched for again with spin–orbit coupling, so its gap with that may be too wide. The ground state's two gaps alone don't show whether spin–orbit coupling has inverted the bands.", "With spin–orbit coupling a gap in r²SCAN is usually too narrow, unless the bands are inverted, so it needn't be nearer the real one than the gap without.", "r²SCAN can choose the wrong magnetic order, or give one to a crystal that really has none."], "structure": {"cell": {"a": 7.437, "c": 4.89}, "sites": [["Be", "4e", 0.1359, 0.6359, 0.0362], ["Am", "4e", 0.3393, 0.8393, 0.495], ["Si", "2a", 0, 0, 0], ["O", "2c", 0, 0.5, 0.1665], ["O", "4e", 0.142, 0.642, 0.7118], ["O", "8f", 0.0792, 0.8365, 0.1886]], "relaxed_in": "r²SCAN", "starting_structure": "a guess, made by putting other elements into another crystal's structure, with its cell estimated from like compounds, by learned potentials and a fit to DFT's volumes"}, "values": {"filled_shells": {"Am 6d": {"electrons_per_atom": 1.1, "centre_eV": -4.5, "lower_mark_eV": -6.9, "upper_mark_eV": -2.6}, "Am 5f": {"electrons_per_atom": 6.2, "centre_eV": -0.55, "lower_mark_eV": -2.2, "upper_mark_eV": -0.1}, "Si 3p": {"electrons_per_atom": 0.9, "centre_eV": -6.49, "lower_mark_eV": -7.4, "upper_mark_eV": -4.7}, "O 2p": {"electrons_per_atom": 5.0, "centre_eV": -4.35, "lower_mark_eV": -6.9, "upper_mark_eV": -2.7}}, "shares_within_0.3_eV_of_the_valence_band_top_percent": {"Am 5f": 92, "O 2p": 6, "Am 6d": 1, "the rest": 1}, "shares_within_0.3_eV_of_the_conduction_band_bottom_percent": {"Am 5f": 90, "O 2p": 7, "Am 6d": 2, "the rest": 1}, "shares_of_the_highest_filled_state_percent": {"Am 5f": 84, "O 2p": 13, "Am 6d": 2, "the rest": 2}, "shares_of_the_lowest_empty_state_percent": {"Am 5f": 92, "O 2p": 5, "Am 6d": 1, "the rest": 1}}, "ground_state": {"method": "r²SCAN", "program": "our DFT code", "energy_above_hull_meV_per_atom": 4, "magnetic_order": "antiferromagnetic"}, "run_times": {"this_property": ["Our DFT code, r²SCAN single point with density of states (48 atoms, 4×4×4 k-mesh, 8×8×8 k-mesh for the density of states, spin-polarised): 5.5 min on 16 vCPUs (Intel Xeon)."]}}